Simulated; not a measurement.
{"formula": "Tl3Pb2USe6", "space_group": "C2/m", "property": "altermagnetism and spin splitting", "method": {"name": "r²SCAN+rVV10", "program": "dft", "known_error": "Its classing of a given order agreed with a second analysis for all 137 antiferromagnets in our tests, so it is as sure as the calculated order and structure."}, "notes": ["The values leave out spin–orbit coupling.", "The remaining notes are on the crystal's structure and ground state.", "A partly filled 5f shell has several states in r²SCAN, and a calculation can end in one that is up to 0.1 eV per atom above the lowest, with another gap and another ranking of the magnetic orders.", "The moments on uranium are the spins alone, without the orbital moment, which opposes the spin and is usually as large or larger. The real moments on uranium, and their order, may be quite different, or they may vanish.", "r²SCAN puts the filled 5f levels of uranium too high and the empty ones too low, so the real gap may be much wider than r²SCAN's.", "With spin–orbit coupling a gap in r²SCAN+rVV10 is usually too narrow, so it needn't be nearer the real one than the gap without.", "r²SCAN+rVV10 can choose the wrong magnetic order, or give one to a crystal that really has none."], "caution": "The crystal's structure or ground state is in some doubt; see the notes after the results.", "values": {"is_altermagnet": false, "largest_spin_moment_within_a_sphere_μB": 1.39}, "structure": {"cell": {"a": 7.505, "b": 12.849, "c": 7.85, "beta": 108.04}, "sites": [["Tl", "2a", 0, 0, 0], ["Tl", "4g", 0, 0.3273, 0], ["Pb", "4h", 0, 0.1656, 0.5], ["U", "2d", 0, 0.5, 0.5], ["Se", "4i", 0.2721, 0, 0.7218], ["Se", "8j", 0.2215, 0.3479, 0.7107]], "relaxed_in": "r²SCAN+rVV10", "starting_structure": "a calculated one from the Alexandria database"}, "ground_state": {"method": "r²SCAN+rVV10", "program": "dft", "energy_above_hull_meV_per_atom": 0, "magnetic_order": "antiferromagnetic"}, "notes_on_the_results": {"notes": ["In the calculated order, spins are parallel out to 7.51 Å, and opposed in all of the U–U pairs at 7.85 Å and in all at 9.03 Å. The real crystal's pattern can be another.", "It isn't an altermagnet, since a translation takes one spin's atoms to the other's, which makes the two spins' bands the same at every k-point. None of the orders that were searched is one.", "The remaining notes are on the crystal's structure and ground state.", "The ground state's band edges weren't searched for again with spin–orbit coupling, so its gap with that may be too wide."]}}